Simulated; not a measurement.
{"formula": "Cd3ZnS4", "space_group": "P-43m", "property": "point defect", "of": {"defect": "Mn on Zn's site"}, "method": {"name": "r²SCAN supercell at one k-point, searched from several starting structures in PBEsol, corrected for its size, and set against HSE06's band edges", "program": "VASP 6.6.1, with our DFT code for the band edges and the permittivity, and pydefect 0.10.1 for the correction", "known_error": "Twenty-nine levels of Ti to Cu, nearly all in tetrahedral semiconductors, were 0.2 eV from measured ones on average, but both in gaps of over 3.5 eV were 0.8 too high; formation energies were 0.5 eV off for Schottky and Frenkel pairs, nearly all in halides, and a like calculation of neutral oxygen vacancies was 0.8 eV off."}, "notes": ["Where Mn has a partly filled d or f shell, its levels are less sure, since r²SCAN misplaces such a shell.", "The remaining notes are on the crystal's structure and ground state.", "The gap in r²SCAN is typically 20 to 30% too narrow, by our tests."], "caution": "Some of these results are doubtful; see the notes after them.", "structure": {"cell": {"a": 5.753}, "sites": [["Cd", "3c", 0, 0.5, 0.5], ["Zn", "1a", 0, 0, 0], ["S", "4e", 0.2365, 0.2365, 0.2365]], "relaxed_in": "r²SCAN", "starting_structure": "a calculated one from the Materials Project"}, "values": {"host_band_gap_eV": 2.33, "stable_charges": [1, 0], "transition_levels": [{"charges": "+1/0", "above_valence_band_eV": 0.2, "below_conduction_band_eV": 2.13}], "formation_energy_with_fermi_level_at_valence_band_top_eV": {"+3": 0.63, "+2": 0.01, "+1": -0.2, "0": 0.0}, "formation_energy_with_fermi_level_in_mid_gap_eV": 0.0, "growth_for_these_energies": {"favours_the_defect": "most", "chemical_potentials_from_elements_at_0_K_eV": {"Mn": -0.62, "Zn": -0.34}, "in_equilibrium_with": ["the phases into which the crystal would decompose, in its place", "solid ZnS from the Materials Project", "solid MnS from the Materials Project"]}, "unpaired_electrons": {"+1": 4, "0": 5}, "capture_of_a_carrier": {"charge_before": 1, "captures": "electron", "zero_phonon_line_eV": 2.13, "relaxation_energy_eV": 0.36, "mean_phonon_energy_meV": 33, "huang_rhys_factor": null, "classical_barrier_to_nonradiative_capture_eV": null, "emission_peak_if_radiative_eV": 1.76, "emission_width_at_300_K_eV": 0.34}}, "ground_state": {"method": "r²SCAN", "program": "our DFT code", "energy_above_hull_meV_per_atom": 13, "magnetic_order": "none"}, "notes_on_the_results": {"notes": ["Charges from +3 to −3 were calculated, in a supercell of 48 atoms whose images lie 10.0 Å apart. There, at one mean-value k-point, away from Γ, VASP relaxed 36 defect structures with PBEsol, and then, with r²SCAN, the best at each charge that the defect held. A relaxation stops, often at its first step in the second functional, once it is predicted to gain under 4 meV more in the first or 8 meV in the second, and that gain is counted. One that runs out of steps may have up to 50 meV left. The size correction (after Kumagai and Oba) uses a static permittivity of 9.1.", "Aligned by the mean electrostatic potential, HSE06's valence-band top lies 0.40 eV below r²SCAN's, and its conduction-band bottom 0.20 eV above r²SCAN's, whose gap is 1.73 eV with the supercell's settings. Unless it is said below, a deep level stays put while those edges move, so its depth changes by that edge's shift.", "At a charge of +1, with four unpaired electrons and 93% of the atoms' spin on one Mn, it has 4 S at 2.34 Å, where Zn had 4 S at 2.36 Å. At a charge of 0, with five unpaired electrons and 97% of the atoms' spin on one Mn, it has 4 S at 2.42 Å, where Zn had 4 S at 2.36 Å.", "These energies put the crystal 13 meV per atom above its competing phases of other formulas, which is within the functional's error, so it is taken as level with them, which narrows the chemical potentials' range or fixes them.", "At a charge of +1 the defect can capture an electron from the conduction-band bottom, which frees 2.13 eV. The atoms then move, by 3.1 amu^½ Å in mass-weighted distance, and give 0.36 eV to phonons, so the emission peaks at 1.76 eV. Of that relaxation, 0.12 eV is the correction for the cell's size, mostly for the ions' polarisation beyond it. The motion and its forces are only those within the cell. By the forces that set off that motion, the phonons' mean energy is 33 meV. That makes the band 0.26 eV wide at half its height in the cold, and 0.34 eV at 300 K. The classical barrier to capture and the Huang–Rhys factor are too sensitive to the small forces that were left on the initial structure to be given. Any error in HSE06's gap passes into these energies. Stiff modes rule the phonons' mean energy, so a Huang–Rhys factor made from it would be a lower bound. This isn't the light of a transition within Mn's own d or f shells, which wasn't calculated. In our tests in GaN, this method's emission peaks were 0.15 to 0.9 eV too low.", "With the Fermi level at the valence-band top, the formation energy is 13.81 eV at a charge of −3. By these runs that charge is never stable, and in a larger cell the defect may not keep it.", "Elemental Mn is taken as antiferromagnetic, body-centred cubic δ-Mn. That came out below α-Mn, the real form at room temperature, in the collinear magnetic orders that we calculated. With the Fermi level less than 0.20 eV above the valence-band top its energy is below zero, so it would form until it had pushed the Fermi level back.", "At a charge of +3 and +2, where it isn't stable, the last carriers may be the band's own, which only so small a cell holds near the defect. The size correction reaches 1.7 eV, so the energy at a charge of +3 is less sure. The level (+1/0) lies inside r²SCAN's own valence band, and would leave the gap if it moved with that edge to HSE06's. Only the nearest neighbours are listed, so longer bonds may be left out."]}, "run_times": {"this_property": ["Our DFT code, r²SCAN single point (8 atoms, 54 k-points): 11 s on 4 vCPUs (Intel Xeon).", "Our DFT code, HSE06 single point (8 atoms, 54 k-points): 15 s on 16 vCPUs (AMD EPYC).", "Our DFT code, r²SCAN single point with band energies (8 atoms, 5×5×5 k-mesh, bands at 4 k-points): 6 s on 4 vCPUs (AMD EPYC).", "Our DFT code, r²SCAN DFPT Γ-point phonons, permittivity and Born charges with their ground state (8 atoms, 5×5×5 k-mesh, further k-points of its own for the field's response): 21 s on 16 vCPUs (AMD EPYC).", "pydefect, finite-size charge corrections, 40 runs: 1 to 3 s each on 4 vCPUs, summing to 83 s.", "Its runs, timed or not, include those on the perfect crystal, and any on an element, but not those behind its hull of competing phases."]}}